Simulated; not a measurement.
{"formula": "MgMnGa4Se8", "space_group": "P-4", "property": "piezoelectric response", "method": {"name": "r²SCAN+rVV10, from the Berry phases and stresses of strained cells, the Born charges and the vibrations at Γ, at 0 K, with those charges from Berry phases, and with the electronic permittivity in HSE06, in its magnetic order and averaged over that order's domains", "program": "dft", "known_error": "In our tests of r²SCAN on three crystals like wurtzite, d₃₃ was 2 to 20% from the measured one, and a soft crystal's coefficients, or those whose electrons' and atoms' parts largely cancel, can be much further off; none of those tests was on a magnet."}, "notes": ["The coefficients are the independent ones of one structural domain, in Voigt's notation, with x along a and y in the plane of a and b. e is for a held strain, and d for a free crystal. Both change sign in the inverted crystal.", "The remaining notes are on the crystal's structure and ground state.", "Without a U, the gap in r²SCAN+rVV10 of a compound with moments on an open d shell can be several times too narrow.", "r²SCAN+rVV10 can choose the wrong magnetic order, or give one to a crystal that really has none."], "caution": "Some of these results are doubtful; see the notes after them.", "structure": {"cell": {"a": 5.685, "c": 10.767}, "sites": [["Mg", "1a", 0, 0, 0], ["Mn", "1d", 0.5, 0.5, 0.5], ["Ga", "1b", 0, 0, 0.5], ["Ga", "1c", 0.5, 0.5, 0], ["Ga", "2g", 0, 0.5, 0.2508], ["Se", "4h", 0.2327, 0.2484, 0.634], ["Se", "4h", 0.2537, 0.73, 0.8636]], "relaxed_in": "r²SCAN+rVV10", "starting_structure": "a calculated one, made by putting other elements into a structure from the Materials Project or the Crystallography Open Database and relaxing it with the learned potential PET-OMat"}, "values": {"largest_longitudinal_e_C_per_m2": 0.14, "largest_longitudinal_d_pC_per_N": 2.3, "largest_shear_d_pC_per_N": 6.3, "size_of_hydrostatic_d_pC_per_N": 0.0, "largest_longitudinal_g_mV_m_per_N": 29.4, "largest_thickness_coupling_k2_percent": 0.3, "largest_shear_thickness_coupling_k2_percent": 0.7, "largest_clamped_film_e31f_C_per_m2": 0.16, "largest_harvesting_figure_GPa": 0.33, "e_C_per_m2": {"e14": 0.1, "e15": 0.01, "e31": -0.01, "e36": 0.16}, "d_pC_per_N": {"d14": 2.9, "d15": 0.3, "d31": -0.8, "d36": 6.2}, "elastic_constants_GPa": {"C11": 58.1, "C12": 26.7, "C13": 35.5, "C33": 60.4, "C44": 33.3, "C66": 26.9, "C16": 1.7}}, "ground_state": {"method": "r²SCAN+rVV10", "program": "dft", "energy_above_hull_meV_per_atom": 0, "magnetic_order": "antiferromagnetic"}, "notes_on_the_results": {"notes": ["Those differ slightly, which adds to the error of any difference between the runs, and can by itself fail a check.", "Perturbation theory here doesn't take r²SCAN with spin, so the electronic permittivity, on which k² and g rest in part, is HSE06's. The field's k-mesh was a little too coarse. So HSE06's response is corrected by half of the change that PBEsol+U shows from that mesh to a converged one, since HSE06's electronic permittivity changed by about that share in our tests. Uncorrected, the mean electronic permittivity is 5.88. In our tests HSE06's electronic permittivity was 5% below the measured one in MnO, and 7 to 25% below PBEsol+U's in four oxides.", "The longitudinal e is largest in size along (x, y, z) = (0.58, 0.58, 0.58), at +0.14 C/m². Of that, −0.60 comes from the electrons with the atoms held, and +0.74 from the atoms' shifts.", "A plate's most nearly longitudinal thickness vibration has a coupling k² of up to 0.3%, with the plate's normal along (x, y, z) = (0.59, 0.59, 0.55). Along it, the static permittivity with the cell held is 8.8, and the stiffness against stretching is 82 GPa. A shear thickness vibration's k² is up to 0.7%, with the normal along (x, y, z) = (0.73, 0.00, 0.68). Its motion is along (x, y, z) = (0.02, 1.00, −0.03), with an e of 0.13 C/m² in size and a stiffness at zero field of 29.9 GPa. The static permittivity along that normal is 8.9.", "In a film that its substrate holds in the plane, the transverse coefficient e₃₁,f, which is the charge on its faces for a stretch in the plane, is up to 0.16 C/m² in size, with the film's normal along c. With that normal, e₃₁,f is −0.16 C/m² for a stretch along (x, y, z) = (0.74, −0.68, 0.00), against +0.16 for one across that. Of the −0.16, +0.55 comes from the electrons with the atoms held, and −0.71 from the atoms' shifts, to which the vibration at 222 cm⁻¹ (56% Se and 40% Ga, by kinetic energy) gives −0.51. The harvesting figure e₃₁,f²/ε is up to 0.33 GPa, with the normal along c, where the film's relative permittivity is 9.3.", "In size, the largest longitudinal d is 2.3 pC/N, along (x, y, z) = (0.55, 0.60, 0.58). The largest voltage coefficient g of a plate with electrodes on its faces, which is d over the free crystal's permittivity, both along its normal, is 29.4 mV m/N, along (x, y, z) = (0.56, 0.61, 0.57). The largest shear coefficient of any cut is 6.3 pC/N in size, with the field along c, and the shear in the plane normal to the field. The crystal isn't polar, so an equal pressure on all sides gives no polarisation.", "The electrons' and the atoms' parts largely cancel, so e and the figures that follow from it are rough.", "For comparison, the crystal was relaxed again and calculated wholly in PBEsol, with a U of 3.9 eV on Mn, without dispersion forces. Its volume there is 0.1% smaller. Its gap on the k-mesh is then 1.80 eV. That gives a largest longitudinal e of 0.13 C/m² and d of 2.5 pC/N. That relaxation, and any run in PBEsol with phonons or Berry phases, count in this record's times, but not in its values."]}, "run_times": {"this_property": ["r²SCAN+rVV10 finite-difference Γ-point phonons with their ground state (28 atoms, 24 k-points, spin-polarised): 22 min on 16 vCPUs (AMD EPYC).", "r²SCAN+rVV10 single point with Berry-phase polarisation, 52 runs (28 atoms, 45 k-points, spin-polarised): 32 to 93 s each on 16 vCPUs, summing to 58 min.", "HSE06 single point (28 atoms, 9 k-points, spin-polarised): 96 s on 16 vCPUs (AMD EPYC).", "HSE06 DFPT permittivity and Born charges with their ground state (28 atoms, 9 k-points, spin-polarised): 57 min on 32 vCPUs (AMD EPYC).", "PBEsol+U single point (28 atoms, 16 k-points, spin-polarised): 33 s on 4 vCPUs (AMD EPYC).", "PBEsol+U single point, 2 runs (28 atoms, 64 k-points, spin-polarised): 36 to 37 s each on 16 vCPUs (AMD EPYC).", "PBEsol+U single point with band energies, 8 runs (28 atoms, 64 k-points, spin-polarised): from 43 s (bands at 16 k-points) to 89 s (bands at 47 k-points) on 16 vCPUs, summing to 7.8 min.", "PBEsol+U DFPT permittivity and Born charges with their ground state (28 atoms, 9 k-points, spin-polarised): 7.7 min on 16 vCPUs (AMD EPYC).", "PBEsol+U DFPT permittivity and Born charges with their ground state (28 atoms, 24 k-points, further k-points of its own for the field's response, spin-polarised): 4.2 min on 16 vCPUs (AMD EPYC).", "PBEsol+U relaxation (28 atoms, 16 k-points, spin-polarised, 5 steps): 22 s on 16 vCPUs (AMD EPYC).", "PBEsol+U DFPT Γ-point phonons, permittivity and Born charges with their ground state (28 atoms, 24 k-points, further k-points of its own for the field's response, spin-polarised): 7.8 min on 16 vCPUs (AMD EPYC).", "PBEsol+U single point with Berry-phase polarisation, 9 runs (28 atoms, 54 k-points, spin-polarised): 26 to 47 s each on 16 vCPUs (AMD EPYC), summing to 5.5 min.", "Together these used 61 vCPU-hours."]}}